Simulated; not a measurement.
{"formula": "Sc2IrSi2", "space_group": "C2/m", "property": "optical response and colour of a metal", "method": {"name": "r²SCAN", "program": "dft", "known_error": "In our tests on 21 metals, its reflectance near 633 nm missed the measured one by 4 percentage points in the median, but by 19 to 28 in copper, TiN and AuAl₂, and in an earlier test by 38 in VN."}, "notes": ["The spectrum is that of independent particles, without local fields or spin–orbit coupling. The free electrons' damping isn't calculated, but taken as 0.1 eV. The transitions between bands are smeared by 0.1 eV, and their lifetimes, which would smooth peaks and dips, are left out.", "A reflectance is a flat surface's at normal incidence, and the colour is that of its mirror reflection in daylight. They and ε are means over polarisations. The film is free-standing and has that mean ε, and the sunlight is AM1.5G. The sphere is far smaller than the wavelength, and a value for a range is a mean over photon energy.", "The lowest plasmon is taken as the first energy at which ε₁ rises through zero with an ε₂ under 2, or under 5 if that zero is sharp. The strongest peak of energy loss can lie far higher. Over 8 eV ε₁ often grazes zero, so the plasmon can be many eV wide, and another zero could have counted. Its energy hasn't been tested against measurement."], "caution": "The crystal's structure or ground state is in some doubt; see the notes after the results.", "structure": {"cell": {"a": 10.103, "b": 4.048, "c": 9.489, "beta": 118.55}, "sites": [["Sc", "4i", 0.0057, 0, 0.1781], ["Sc", "4i", 0.1817, 0, 0.6075], ["Ir", "4i", 0.2742, 0, 0.1296], ["Si", "4i", 0.3631, 0, 0.9316], ["Si", "4i", 0.4829, 0, 0.621]], "relaxed_in": "r²SCAN", "starting_structure": "a calculated one, made by putting other elements into a structure from the Materials Project or the Crystallography Open Database and relaxing it with the learned potential PET-OMat"}, "values": {"unscreened_plasma_energy_of_free_electrons_eV": 2.65, "least_unscreened_plasma_energy_over_polarisations_eV": 2.19, "polarisation_of_plasmon_and_onset": "in the direction in which the crystal conducts best", "lowest_plasmon_eV": 18.25, "interband_onset_eV": null, "reflectance_percent": {"450 nm": 45, "550 nm": 44, "633 nm": 46, "650 nm": 45}, "permittivity_at_633_nm": {"ε1": 6.6, "ε2": 16}, "interband_ε2": {"0.5 eV": 41, "0.75 eV": 28, "1 eV": 23, "1.25 eV": 18, "1.5 eV": 21, "2 eV": 16, "3 eV": 14, "5 eV": 9.7}, "colour_CIELAB": {"L*": 73, "a*": 1, "b*": 0, "C*": 1}, "sunlight_absorbed_by_an_opaque_piece_percent": 51, "daylight_through_a_10_nm_film_percent": 28, "width_of_hyperbolic_range_eV": 0.0, "absorption_of_a_small_sphere_in_water_um2_per_um3": {"400 to 700 nm": 13, "700 to 1350 nm": 5.8}, "mean_interband_ε2_from_800_to_2500_nm": 25}, "ground_state": {"method": "r²SCAN", "program": "dft", "energy_above_hull_meV_per_atom": 42, "magnetic_order": "none"}, "notes_on_the_results": {"notes": ["The free electrons' plasma energy is 2.65 eV (2.9 along b, 2.8 along a and 2.2 perpendicular to the ab plane). The plasmon is given for light polarised in the direction in which the crystal conducts best. That polarisation's ε₁ first rises through zero at 0.72 eV, but with an ε₂ of 22 that is too damped to count as a plasmon. The lowest zero that is sharp, or has little loss, is the plasmon at 18.25 eV.", "For light polarised in the direction in which the crystal conducts best, the ε₂ of the transitions between bands is already over 1 at 0.3 eV, the lowest energy that is looked at, so no onset is given. A clear window, in which it stays under 1 just above the plasmon, is looked for only where the plasmon lies under 5 eV.", "At 633 nm, depending on the polarisation, the reflectance runs from 43 to 47%, a contrast of 4 points.", "The absorption of a small sphere of it in water has no strong, clear peak between 0.5 and 5 eV, but rises to 46 μm² per μm³ by 5 eV. The sphere's plasmon needs ε₁ near −3.5 and a small ε₂.", "From 4.80 eV to 5.76 eV, ε₁ is negative for one polarisation and positive for another, and that is the widest of several such stretches. But to count as hyperbolic it has to be larger in size than ε₂ in both, and no such range is 0.05 eV wide. Within that stretch it comes nearest at 5.27 eV, where ε is −1.3 + 8.9i at 46° from c and 1.5 + 9.9i along b.", "The remaining notes are on the crystal's structure and ground state.", "Another structure of this formula, one from OQMD in space group P4/mbm, lies 30 meV per atom below the crystal."]}, "run_times": {"this_property": ["r²SCAN single point with independent-particle optics (10 atoms, 432 k-points, 216-point k-mesh for the optics, 129 bands, k·p interpolation between the k-points): 39 s on 16 vCPUs (AMD EPYC)."]}}